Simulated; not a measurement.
{"formula": "(VO)2F4·3H2O", "space_group": "C2/c", "property": "lattice thermal conductivity", "of": {"temperature_K": 600}, "method": {"name": "the phonons' Boltzmann equation with three-phonon, four-phonon and isotope scattering but none by spins, and wave-like tunnelling between branches, on forces from r²SCAN+U+rVV10", "program": "The DFT code, phono3py 4.13 and FourPhonon 1.3, with our own scripts for the force constants", "known_error": "In our tests near 300 K, some in PBEsol, crystals that were too anharmonic for this method or had imaginary modes came out at 0.3 to 4 times the measured value."}, "notes": ["The forces are those of the antiferromagnetic state that was calculated, at 0 K. Heat that the spins carry is left out, and so is their scattering of phonons. That scattering would lower the lattice's part, above all where the spins are disordered. In our test at 300 K, MnF₂, MnO and MnTe, and NiO and Fe₂O₃ with a U, came out at 0.7 to 1.4 times their measured conductivities, but Cr₂O₃ at 3.4 times.", "An element's sites are numbered in the order in which the structure lists them.", "Wavevectors q are in the reciprocal axes of the conventional cell.", "The remaining notes are on the crystal's structure and ground state.", "r²SCAN+U+rVV10 can choose the wrong magnetic order, or give one to a crystal that really has none.", "A U can give moments to a compound with one d electron that really has none, as it does the metal SrVO₃, and VO₂, whose ions really pair."], "caution": "Some of these results are doubtful; see the notes after them.", "structure": {"cell": {"a": 14.178, "b": 4.8, "c": 9.439, "beta": 103.13}, "sites": [["V", "8f", 0.1822, 0.1976, 0.1195], ["O", "4e", 0, 0.795, 0.25], ["O", "8f", 0.0956, 0.3474, 0.1704], ["O", "8f", 0.1031, 0.0642, 0.4743], ["H", "8f", 0.0433, 0.3326, 0.7141], ["H", "8f", 0.0633, -0.0187, 0.383], ["H", "8f", 0.1332, 0.2382, 0.4536], ["F", "8f", 0.1983, 0.4562, 0.9672], ["F", "8f", 0.2085, 0.1252, 0.7446]], "relaxed_in": "r²SCAN+U+rVV10 (U = 1 eV on V)", "starting_structure": "a measured one from the Crystallography Open Database"}, "values": {"conductivity_W_per_m_K": null}, "ground_state": {"method": "r²SCAN+U+rVV10", "program": "dft", "energy_above_hull_meV_per_atom": 0, "magnetic_order": "antiferromagnetic"}, "notes_on_the_results": {"notes": ["The conductivity isn't settled, since the calculation gives its phonons a mean width of 28.5% of their frequencies, counting none as over 100%, which is too wide for the method, whose limit is 8%. That width may be the method's error, since the crystal has stiff bonds, with phonons up to 3547 cm⁻¹, and where such bonds swing, as in a molecular ion, this method can overstate four-phonon scattering. Without four-phonon scattering, whose calculated rates are unsure once they are so high, the mean width would be 5.8%. The fitted force constants give no imaginary phonon.", "Much of the heat would pass by tunnelling between modes, which this method overestimates in a crystal of weakly bound layers, chains or molecules. The solution itself came to 1.73 W/(m K), as a mean over directions. That and the figures below may be far off, and count as no values. In our tests, crystals that were too anharmonic mostly came out at 0.4 to 0.9 times their measured conductivities, but CuI at 4 times. The force constants were fitted to the forces in 70 randomly displaced supercells, with Born charges found by perturbation theory with PBEsol+U, on the crystal as relaxed in that, with a U of 2.4 eV on V.", "By direction, the solution came to 1.43 W/(m K) along a, 2.20 along b and 1.58 along c. The lowest isn't settled, since much of it is tunnelling between modes, which this method overestimates across weakly bound layers or chains.", "The heat capacity is 3.43 MJ/(m³ K). In displacements as large as classical thermal motion's, the cubic forces are 28% of the harmonic ones. The strongest bonds set that figure, which says little of a loosely held atom. Over all the modes, most of which carry little heat, the phonons' widths are on average 28.5% of their frequencies, and would be 5.8% without four-phonon scattering. Four-phonon collisions make 46% of the scattering of those that carry the heat.", "Half of the heat is carried by phonons below 52 cm⁻¹, and nine tenths below 160, in a spectrum that reaches 3547 and whose widest gap runs from 1648 to 3002. Half is carried by free paths of over 4.1 nm, in modes that hold 0.65% of the heat capacity. Half is carried by phonons that are faster than 2.4 km/s, and half by those that live longer than 1.6 ps. These medians follow whichever modes still carry the heat, so more scattering can raise them.", "By frequency, in steps of 50 cm⁻¹ from zero, the shares of the heat are 45, 38, 6, 3, 2 and 2%, with 4% above 300. By branch, counted from the lowest at each wavevector, the first 6 carry 18, 32, 19, 7, 7 and 3%, and the other 96 together 13%.", "These are the 8 modes with the largest shares of the heat on this mesh of 126 wavevectors, each with its number of equivalent wavevectors, its frequency, speed and lifetime, and their joint share: branch 2 at q = (0, 1/7, 0), ×2, 30 cm⁻¹, 3.0 km/s, 8.1 ps, 5.5%; branch 3 at q = (1/3, 0, 0), ×2, 32 cm⁻¹, 3.9 km/s, 6.1 ps, 5.0%; branch 2 at q = (1/3, 1/7, 0), ×4, 39 cm⁻¹, 3.0 km/s, 4.5 ps, 4.8%; branch 3 at q = (0, 1/7, 0), ×2, 52 cm⁻¹, 4.7 km/s, 2.4 ps, 4.0%; branch 2 at q = (1/3, 0, 0), ×2, 23 cm⁻¹, 2.7 km/s, 9.9 ps, 3.7%; branch 2 at q = (0, 0, 1/3), ×2, 35 cm⁻¹, 2.4 km/s, 5.6 ps, 3.0%; branch 2 at q = (1/3, 1/7, −1/3), ×4, 49 cm⁻¹, 2.9 km/s, 2.5 ps, 2.6%; branch 3 at q = (1/3, 1/7, 0), ×4, 58 cm⁻¹, 3.8 km/s, 1.5 ps, 2.5%. The modes nearest Γ also stand for the longer waves that the mesh misses, so their shares, and those of the lowest frequencies, depend on the mesh. The four-phonon rates are sampled at random, so the lifetime and share of a mode that is scattered mostly that way can be far off.", "It would be 34% higher without four-phonon scattering, the same with one isotope of each element, and the same by relaxation times, which treat every collision as resisting the flow. Tunnelling between modes gives 69% of it, or 1.2 W/(m K), which is left out of the shares of the heat above. Our own correction for the longest sound waves, which phono3py's mesh samples poorly, gives 6% of the conductivity. In grains of 100 nm, whose walls scatter every phonon, it is 1.69 W/(m K), or 98% as much. That includes 1.2 W/(m K) of tunnelling, which was calculated again with the walls' scattering added to the modes' widths. Of the heat in those grains, tunnelling aside, half is carried below 53 cm⁻¹ and nine tenths below 175, and the lowest three branches carry 67%. Tunnelling isn't calculated again for the mean values without four-phonon scattering and with one isotope of each element, but is held at 1.2 W/(m K).", "By the fitted force constants, the lowest optical mode at Γ is 61 cm⁻¹, with 45% of its kinetic energy on F (40% on F2), 28% on O (20% on O2) and 27% on V; and the lowest mode of the waves that double the cell, at q = (0, 0, 1/2), is 44 cm⁻¹, with 36% of its kinetic energy on V, 34% on F (21% on F2 and 13% on F1) and 29% on O (17% on O2). A mode can be low because its atoms are heavy, so these shares needn't show which atom is held most loosely.", "At 600 K its phonons are strongly damped. Heat then also shifts their frequencies, which is left out, and can change the value by a third or more. The widths and the four-phonon share may be too high, and the conductivity too low, since the crystal has stiff bonds, with phonons up to 3547 cm⁻¹, and where such bonds swing, as in a molecular ion, this method can overstate four-phonon scattering. Hydrogen's zero-point motion is large, and its effect on the force constants is left out. In our test, r²SCAN gave LiH 1.5 times its measured conductivity, and NaH 3 times a pressed pellet's.", "A separate calculation of its harmonic spectrum, by frozen waves, found no imaginary mode at its own wavevectors.", "The remaining notes are on the crystal's structure and ground state.", "Its volume ends 6% smaller than in the measured structure from which it began. The calculation leaves out thermal and zero-point expansion."]}, "run_times": {"this_property": ["Drawing of randomly displaced supercells: 6 s on 4 vCPUs (AMD EPYC).", "r²SCAN+U+rVV10 single point, 74 runs (spin-polarised): from 14 s (102 atoms, 4 k-points) to 1.7 min (170 atoms, 4 k-points) on 16 vCPUs, summing to 45 min.", "PBEsol+U single point, 2 runs (34 atoms, 30 k-points, spin-polarised): 7 s each on 16 vCPUs (AMD EPYC).", "PBEsol+U search for the lowest filling of the orbitals (34 atoms, 9 k-points, spin-polarised, light settings): 10 s on 4 vCPUs (AMD EPYC).", "PBEsol+U relaxation, 2 runs (34 atoms, spin-polarised): 24 s (30 k-points, 10 steps) and 41 s (120 k-points, 2 steps) on 16 vCPUs.", "PBEsol+U single point with band energies, 2 runs (34 atoms, 120 k-points, spin-polarised): 29 s (bands at 98 k-points) and 44 s (bands at 147 k-points) on 16 vCPUs (AMD EPYC).", "PBEsol+U DFPT permittivity and Born charges with their ground state (34 atoms, 60 k-points, further k-points of its own for the field's response, spin-polarised): 57 s on 16 vCPUs (AMD EPYC).", "phono3py and FourPhonon, phonon Boltzmann transport with three-phonon scattering and randomly sampled four-phonon processes, after a fit of force constants to given forces (34 atoms, 126 three-phonon q-points): 11 min on 16 vCPUs (AMD EPYC).", "Together these used 16 vCPU-hours."]}}